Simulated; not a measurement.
{"series": "Cd through sheets with one metal vacancy", "what_changes": "the sheet", "about": "These values are gathered from the members' own records, and the series may have further members that aren't given here. A pair of members is compared in the methods that have both. The methods disagree on it if two put it in opposite orders, each by more than any stated margin, and it's otherwise too close to tell if one is within that margin. Signs are counted likewise. A percentage is null where the mean size is within the margin. Agreement between methods doesn't show that they're right.", "quantities": [{"quantity": "the barrier for one neutral atom to pass through, from where it lands on the upper face (0 where it falls into the opening; a low one can hide a deep trap, as it leaves out the energy to get away), in eV", "methods_and_checks": ["Plane-wave PAW DFT in our DFT code, on a neutral, free-standing sheet. r²SCAN+rVV10 (in TaS₂ and NbS₂, rev-vdW-DF2) relaxed the minima and paths, which the learned potential PET-MAD-S 1.6 proposed, and the other functionals are single points at its structures. The barriers are unchecked, as we found no measured one for a metal's passage through a known opening. Against related measurements, mostly on supported sheets or bulk crystals, r²SCAN+rVV10 missed two of our marks. Taking a top under the free atom's energy plus 0.3 eV as passable, it gave 4 of 5 reported outcomes (3 of them inferred with DFT's help), but not the only one that was blocked, Au at bilayer silica. For K on graphene it gave a binding 46% (0.46 eV) stronger, and a height just over 7% lower, than those on graphite, against marks of 25% and 7%. It met our marks on 6 bond lengths in graphene's holes (1.2% off on average; 4 are EXAFS fits of N-doped carbon powders) and on adatoms' sites and magnetism (5 of 6 right, but not Co's site). The search can miss a lower path or minimum. A second one, with other random starts and twice the effort, moved 5 of 58 random cases' barriers by over 0.1 eV: one down by 0.4 eV (53%), and four up by 8 to 14%. Another learned potential led DFT to a barrier over 0.1 eV lower in 2 of 27 (by 4 to 5%), and to such a deeper minimum in 1 of 28 (by 7% of its binding). Cells about twice as large moved 10 barriers by 0.05 eV on average (1.5% of their mean, but 45% of the smallest), and their binding energies by up to 7%, though the cases that depend most on the k-mesh weren't among them. In 4 cases VASP, on the same structures, differed by up to 0.02 eV in the barrier (at most 8%) and up to 0.13 eV in the binding energy (29% of that one)."], "members": [{"member": "monolayer 1H-MoSe₂", "note": "From above the atom relaxes as far as it does from below, so no barrier was found on the way in. What holds it back is the depth of its minimum. Another drop stopped further out, at a height of 3.6 Å and 1.9 eV higher in r²SCAN+rVV10, and the hop in from there wasn't climbed. In r²SCAN+rVV10 the opening holds the atom 2.3 eV more tightly than the perfect sheet does, so getting away costs more than passing.", "r²SCAN+rVV10": 0.0}, {"member": "monolayer 1H-MoTe₂", "note": "A trap lies on the path, out of which the atom has to climb about 1.6 eV in r²SCAN+rVV10, more than the barrier from above. In r²SCAN+rVV10 the cell's moment is 4 μB at the upper landing and 2 at the top, so the barrier assumes that the spin changes freely on the way.", "r²SCAN+rVV10": 0.34, "HSE06+rVV10": 0.37, "rev-vdW-DF2": 0.37, "RPBE": 0.43}, {"member": "monolayer 1H-TaS₂", "note": "From above the atom relaxes as far as it does from below, so no barrier was found on the way in. What holds it back is the depth of its minimum. Another drop stopped further out, at a height of 2.0 Å and 0.9 eV higher in rev-vdW-DF2, and the hop in from there wasn't climbed. In rev-vdW-DF2 the opening holds the atom 1.9 eV more tightly than the perfect sheet does, so getting away costs more than passing.", "rev-vdW-DF2": 0.0}, {"member": "monolayer 1H-WSe₂", "note": "From above the atom relaxes as far as it does from below, so no barrier was found on the way in. What holds it back is the depth of its minimum. Another drop stopped further out, at a height of 4.5 Å and 2.1 eV higher in r²SCAN+rVV10, and the hop in from there wasn't climbed. From below, another drop stopped further out, at a height of -4.4 Å and 2.1 eV higher in r²SCAN+rVV10, and the hop in from there wasn't climbed. In r²SCAN+rVV10 the opening holds the atom 2.2 eV more tightly than the perfect sheet does, so getting away costs more than passing.", "r²SCAN+rVV10": 0.0}, {"member": "monolayer 1H-WS₂", "note": "From above the atom relaxes as far as it does from below, so no barrier was found on the way in. What holds it back is the depth of its minimum. In r²SCAN+rVV10 the opening holds the atom 2.3 eV more tightly than the perfect sheet does, so getting away costs more than passing.", "r²SCAN+rVV10": 0.0}, {"member": "monolayer 1T-PtSe₂", "note": "A trap lies on the path, out of which the atom has to climb about 2.0 eV in r²SCAN+rVV10, more than the barrier from above. On the way from below the atom meets a trap, out of which it has to climb about 2.0 eV in r²SCAN+rVV10, more than the barrier from that side. A negative barrier means that those single points put the top's structure under the landing's, so that they show no barrier at that structure. In r²SCAN+rVV10 the opening holds the atom 2.9 eV more tightly than the perfect sheet does, so getting away costs more than passing. The finer k-mesh moved r²SCAN+rVV10's binding energy from 2.87 to 3.19 eV, so it probably depends on the cell's size too. The finer k-mesh moved r²SCAN+rVV10's barrier from 0.25 to -0.19 eV, so it probably depends on the cell's size too.", "r²SCAN+rVV10": -0.19, "HSE06+rVV10": -0.16, "rev-vdW-DF2": 0.23, "RPBE": 0.35}], "agreement": {"margin": 0.1, "all methods": {"on_each_member's_sign": {"agree": 1, "disagree": 1}, "on_each_pair's_order": {"agree": 0, "disagree": 0, "too_close_to_tell": 1}}, "rev-vdW-DF2 against r²SCAN+rVV10": {"on_each_member's_sign": {"agree": 1, "disagree": 1}, "on_each_pair's_order": {"agree": 1, "disagree": 0}, "mean_difference": 0.225, "mean_absolute_difference_as_percent_of_the_mean_size": 84.9, "mean_absolute_difference_in_changes_between_members_as_percent_of_their_mean_size": 73.6}, "HSE06+rVV10 against r²SCAN+rVV10": {"on_each_member's_sign": {"agree": 2, "disagree": 0}, "on_each_pair's_order": {"agree": 1, "disagree": 0}, "mean_difference": 0.03, "mean_absolute_difference_as_percent_of_the_mean_size": 11.3, "mean_absolute_difference_in_changes_between_members_as_percent_of_their_mean_size": 0.0}, "RPBE against r²SCAN+rVV10": {"on_each_member's_sign": {"agree": 1, "disagree": 1}, "on_each_pair's_order": {"agree": 0, "disagree": 0, "too_close_to_tell": 1}, "mean_difference": 0.315, "mean_absolute_difference_as_percent_of_the_mean_size": 118.9, "mean_absolute_difference_in_changes_between_members_as_percent_of_their_mean_size": 84.9}}}, {"quantity": "the atom's binding energy in the deepest minimum that was found at the opening with the sheet's atoms in their places, from the free atom (positive where it binds), in eV", "methods_and_checks": ["Plane-wave PAW DFT in our DFT code, on a neutral, free-standing sheet. r²SCAN+rVV10 (in TaS₂ and NbS₂, rev-vdW-DF2) relaxed the minima and paths, which the learned potential PET-MAD-S 1.6 proposed, and the other functionals are single points at its structures. The barriers are unchecked, as we found no measured one for a metal's passage through a known opening. Against related measurements, mostly on supported sheets or bulk crystals, r²SCAN+rVV10 missed two of our marks. Taking a top under the free atom's energy plus 0.3 eV as passable, it gave 4 of 5 reported outcomes (3 of them inferred with DFT's help), but not the only one that was blocked, Au at bilayer silica. For K on graphene it gave a binding 46% (0.46 eV) stronger, and a height just over 7% lower, than those on graphite, against marks of 25% and 7%. It met our marks on 6 bond lengths in graphene's holes (1.2% off on average; 4 are EXAFS fits of N-doped carbon powders) and on adatoms' sites and magnetism (5 of 6 right, but not Co's site). The search can miss a lower path or minimum. A second one, with other random starts and twice the effort, moved 5 of 58 random cases' barriers by over 0.1 eV: one down by 0.4 eV (53%), and four up by 8 to 14%. Another learned potential led DFT to a barrier over 0.1 eV lower in 2 of 27 (by 4 to 5%), and to such a deeper minimum in 1 of 28 (by 7% of its binding). Cells about twice as large moved 10 barriers by 0.05 eV on average (1.5% of their mean, but 45% of the smallest), and their binding energies by up to 7%, though the cases that depend most on the k-mesh weren't among them. In 4 cases VASP, on the same structures, differed by up to 0.02 eV in the barrier (at most 8%) and up to 0.13 eV in the binding energy (29% of that one)."], "members": [{"member": "monolayer 1H-MoSe₂", "r²SCAN+rVV10": 2.58, "HSE06+rVV10": 2.89, "rev-vdW-DF2": 1.73, "RPBE": 1.0}, {"member": "monolayer 1H-MoTe₂", "r²SCAN+rVV10": 1.8, "HSE06+rVV10": 2.02, "rev-vdW-DF2": 1.08, "RPBE": 0.47}, {"member": "monolayer 1H-TaS₂", "rev-vdW-DF2": 2.45, "r²SCAN+rVV10": 3.19, "RPBE": 1.84}, {"member": "monolayer 1H-WSe₂", "r²SCAN+rVV10": 2.39, "HSE06+rVV10": 2.8, "rev-vdW-DF2": 1.45, "RPBE": 0.72}, {"member": "monolayer 1H-WS₂", "r²SCAN+rVV10": 2.49, "HSE06+rVV10": 2.88, "rev-vdW-DF2": 1.61, "RPBE": 0.81}, {"member": "monolayer 1T-PtSe₂", "note": "The finer k-mesh moved r²SCAN+rVV10's binding energy from 2.87 to 3.19 eV, so it probably depends on the cell's size too. The finer k-mesh moved r²SCAN+rVV10's barrier from 0.25 to -0.19 eV, so it probably depends on the cell's size too.", "r²SCAN+rVV10": 3.19, "HSE06+rVV10": 3.15, "rev-vdW-DF2": 2.1, "RPBE": 1.38}], "agreement": {"margin": 0.1, "all methods": {"on_each_member's_sign": {"agree": 6, "disagree": 0}, "on_each_pair's_order": {"agree": 11, "disagree": 0, "too_close_to_tell": 4}}, "rev-vdW-DF2 against r²SCAN+rVV10": {"on_each_member's_sign": {"agree": 6, "disagree": 0}, "on_each_pair's_order": {"agree": 12, "disagree": 0, "too_close_to_tell": 3}, "mean_difference": -0.87, "mean_absolute_difference_as_percent_of_the_mean_size": 33.4, "mean_absolute_difference_in_changes_between_members_as_percent_of_their_mean_size": 26.3}, "RPBE against r²SCAN+rVV10": {"on_each_member's_sign": {"agree": 6, "disagree": 0}, "on_each_pair's_order": {"agree": 12, "disagree": 0, "too_close_to_tell": 3}, "mean_difference": -1.57, "mean_absolute_difference_as_percent_of_the_mean_size": 60.2, "mean_absolute_difference_in_changes_between_members_as_percent_of_their_mean_size": 36.9}, "HSE06+rVV10 against r²SCAN+rVV10": {"on_each_member's_sign": {"agree": 5, "disagree": 0}, "on_each_pair's_order": {"agree": 7, "disagree": 0, "too_close_to_tell": 3}, "mean_difference": 0.258, "mean_absolute_difference_as_percent_of_the_mean_size": 11.0, "mean_absolute_difference_in_changes_between_members_as_percent_of_their_mean_size": 36.0}}}]}